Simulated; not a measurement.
{"formula": "Co2B2O5", "space_group": "P-1", "property": "Bader charges", "method": {"name": "r²SCAN+U (U = 2.3 eV on Co), with Bader's analysis of the density", "program": "our DFT code", "known_error": "In our tests on over 100 crystals, our DFT code's and VASP's mean charges of an element differed by 0.01 e in the median, and by about 0.3 e at most, in perchlorates, where our DFT code's match a calculation with all the electrons."}, "notes": ["Sites are numbered by element in the order of the structure's list, and are given only where an element's atoms differ by 0.05 e or more.", "A Bader charge is not an oxidation state: in a salt it's usually smaller, and in an alloy it also counts how the atoms share the space.", "Our own script averages the atoms' charges, and gives any maximum of the density on a bond between two like atoms of a non-metal or metalloid to those atoms.", "The remaining notes are on the crystal's structure and ground state.", "In our tests on oxides, the gap in r²SCAN with a U missed measured ones by 0.5 eV on average, and was about as often too wide as too narrow.", "r²SCAN+U can choose the wrong magnetic order, or give one to a crystal that really has none."], "structure": {"cell": {"a": 3.174, "b": 6.168, "c": 9.254, "alpha": 104.41, "beta": 90.57, "gamma": 92.02}, "sites": [["Co", "2i", 0.2286, 0.2174, 0.3594], ["Co", "2i", 0.2631, 0.6279, 0.8996], ["B", "2i", 0.1653, 0.1176, 0.8296], ["B", "2i", 0.1995, 0.6823, 0.354], ["O", "2i", 0.0617, 0.8618, 0.2992], ["O", "2i", 0.2419, 0.4782, 0.2558], ["O", "2i", 0.2383, 0.3011, 0.945], ["O", "2i", 0.2709, 0.7209, 0.5018], ["O", "2i", 0.2832, 0.9057, 0.8174]], "relaxed_in": "r²SCAN+U (U = 2.3 eV on Co)", "starting_structure": "a measured one from the Crystallography Open Database"}, "values": {"mean_charges_e": {"Co": 1.45, "B": 2.42, "O": -1.55}, "charges_of_unlike_sites_e": {"O1": -1.63, "O2": -1.52, "O3": -1.53, "O4": -1.53, "O5": -1.54}, "mean_basin_volumes_Å3": {"Co": 9.4, "B": 1.5, "O": 13.2}}, "ground_state": {"method": "r²SCAN+U", "program": "our DFT code", "energy_above_hull_meV_per_atom": 24, "magnetic_order": "antiferromagnetic"}, "run_times": {"this_property": ["Our DFT code, r²SCAN+U single point with Bader charges (36 atoms, 120 k-points, spin-polarised): 2.0 min on 16 vCPUs (AMD EPYC)."]}}